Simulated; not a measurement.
{"formula": "Rb4CaPu3O8", "space_group": "R-3m", "property": "plasma frequency and Fermi velocity", "method": {"name": "r²SCAN+U (U = 1 eV on Pu)", "program": "The DFT code and BoltzTraP2 26.3.1", "known_error": "In our tests on 28 metals, its plasma frequencies missed the measured ones by 13% in the median and were mostly too high, most of all in the magnets Fe and FeSn, at 1.7 and 2.6 times the measured."}, "notes": ["BoltzTraP2 interpolated the bands from 533 irreducible k-points. The sums over the Fermi surface are at 300 K, without spin–orbit coupling, averaged over magnetic domains. The plasma frequency is Drude's, unscreened. All electrons are taken to have one mean free path λ, which isn't calculated. Correlations that make electrons heavier are left out.", "In reality an actinide's 5f bands are much changed by spin–orbit coupling and by correlation, which are left out, so these figures are only a rough guide wherever those bands reach the Fermi level.", "These figures depend on the U, and this method can leave a real Mott insulator metallic.", "These are the figures of the magnetic order that is given, and can change much with that order.", "The remaining notes are on the crystal's structure and ground state.", "r²SCAN+U can choose the wrong magnetic order, or give one to a crystal that really has none."], "caution": "Some of these results are doubtful; see the notes after them.", "structure": {"cell": {"a": 7.165, "c": 19.487}, "sites": [["Rb", "3a", 0, 0, 0], ["Rb", "9e", 0.5, 0, 0], ["Ca", "3b", 0, 0, 0.5], ["Pu", "9d", 0.5, 0, 0.5], ["O", "6c", 0, 0, 0.2265], ["O", "18h", 0.1604, 0.8396, 0.1073]], "relaxed_in": "r²SCAN+U (U = 1 eV on Pu)", "starting_structure": "a calculated one from the Alexandria database"}, "values": {"plasma_frequency_eV": 0.68, "rms_fermi_velocity_1e5_m_per_s": 1.04, "resistivity_times_mean_free_path_1e-16_ohm_m2": 117, "lowest_plasma_frequency_eV": 0.15, "highest_plasma_frequency_eV": 0.83, "resistivity_times_mean_free_path_along_best_axis_1e-16_ohm_m2": 79.7, "resistivity_times_mean_free_path_along_worst_axis_1e-16_ohm_m2": null, "spin_polarisation_of_current_percent": 100}, "ground_state": {"method": "r²SCAN+U", "program": "dft", "energy_above_hull_meV_per_atom": 0, "magnetic_order": "ferromagnetic", "kind_of_order_is_decided_in_this_method": false}, "notes_on_the_results": {"notes": ["The plasma frequency is 0.83 eV in the ab plane and 0.15 along c, with a root mean square of 0.68.", "The resistivity times λ is 79.7 × 10⁻¹⁶ Ω m² in the ab plane and 1500 along c, with a harmonic mean of 117. A product of over 999 isn't given as a value, since it is only rough, and the k-mesh's noise can make it far too low.", "The mean plasma frequency is 0.68 eV for the majority spin and 0.00 eV for the minority spin, which add in squares. In these sums the two spins have 0.30 and 0.00 states per eV and atom. With one relaxation time, the current's spin polarisation is 100%, in favour of the majority spin.", "A plasma frequency under 0.2 eV may be mostly the k-mesh's noise.", "The remaining notes are on the crystal's structure and ground state.", "The ground state's moments on plutonium are the spins alone, without the orbital moments that spin–orbit coupling brings. The real moments on plutonium, and their order, may be quite different, or they may vanish.", "The magnetic order is undecided, since the lowest states are too close to rank with confidence.", "An order of the f orbitals strains the crystal by up to 0.2%, which is averaged out in the structure that is given.", "The ground state's Fermi level lies about 0.3 eV above a gap of about 0.4 eV, with 2 electrons between them for every 16 atoms, and about 0.4 eV below a gap of about 0.6 eV, with 1 hole between them for every 16 atoms.", "The crystal comes out as a metal with its U, which suits insulators: a U favours moments, and an order of charges or orbitals that would open a gap can be missed.", "Spin–orbit coupling takes the ground state's density of states at the Fermi level from 0.28 to 0.38 per eV per atom."]}, "run_times": {"this_property": ["r²SCAN+U single point with band energies, 5 runs (16 atoms, 800 k-points, spin-polarised): from 7.5 min (bands at 80 k-points) to 10 min (bands at 533 k-points) on 16 vCPUs (Intel Xeon), summing to 42 min.", "BoltzTraP2, band interpolation and Boltzmann transport, 3 runs (16 atoms, 3 bands): from 3 s (80 irreducible k-points) to 4 s (533 irreducible k-points) on 4 vCPUs (AMD EPYC), summing to 11 s.", "Together these used 11 vCPU-hours."]}}